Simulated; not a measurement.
{"material": "amorphous Si₆₉Ca₂₂Al₉ oxynitride with 62% N", "family": "silicate glasses and oxynitrides", "design": {"base": "Si", "second": "Ca", "second_percent": 22, "third": "Al", "third_percent": 9, "fourth": null, "fourth_percent": 0, "nitrogen": 62}, "nominal_atomic_percent": {"Al": 3.87, "Ca": 9.46, "N": 35.33, "O": 21.65, "Si": 29.68}, "method": "One cell of this glass, which learned potentials quenched from the melt and DFT then relaxed. One cell's values scatter about the glass's. Springs kept the hot anions from pairing. So fast a quench leaves more disorder than a real glass has, and the composition may really crystallise or unmix. VASP then calculated the cells in r²SCAN+rVV10 at one k-point, without spin. A cell counts as relaxed if no force is over 0.15 eV/Å. A learned potential proposes how the ions follow a strain or a field, and directions in which it slides are pinned. That can leave one cell's modulus a fifth too high. The moduli are Voigt's averages, an upper bound. Neighbours are counted within 1.32 times the cation's usual distance to its three nearest anions, and their means are over the cations. The mean bond length averages each kind of bond's median. The formation energy is from the elements' crystals and molecules, whose runs had their own cutoff and k-meshes, with no correction. The electrons' responses are plain r²SCAN's. The spectrum is of independent electrons on a finer mesh, with the empty bands raised by HSE06's shift. Tauc's line is fitted where α is 30,000 to 200,000 per cm, and no gap is given where it ends well below the cells' lowest transitions. The index is at 633 nm, from ε∞ in a finite field, with that spectrum's dispersion.", "check_against_measurements": {"summary": "Against measurements on dense films and bulk glasses of oxides and oxynitrides, this method's mean error, and its root-mean-square error in a change, were: density 1% low and 5% (45 cases); Young's modulus 18% low and 21% (29 cases); index 1% high and 3% (34 cases); dielectric constant κ 3% low and 37% (76 cases); Tauc gap 13% low and 23% (31 cases, and 1 with no value). Over amorphous materials of all sorts, they were 1% high and 2% for 50 bond lengths, and 1% high and 13% for 53 coordination numbers. No formation energy or thermal conductivity was compared.", "properties": {"density": {"bar": "met", "least_change_taken_as_resolved": "12%"}, "Young's modulus": {"bar": "missed, with an error in a change of 21% (23% among films), against a bar of 11% and 64% for predicting no change", "least_change_taken_as_resolved": "26%"}, "refractive index": {"bar": "missed, with an error in a change of 4.1% among films, against a bar of 3.5% and 19% for predicting no change", "least_change_taken_as_resolved": "7%"}, "dielectric constant κ": {"bar": "missed, with an error in a change of 37% (45% among films), against a bar of 15% and 90% for predicting no change", "least_change_taken_as_resolved": "45%"}, "Tauc gap": {"bar": "missed, with an error in a change of 23%, against a bar of 9% and 39% for predicting no change", "least_change_taken_as_resolved": "26%"}, "mean bond length": {"bar": "missed, with an error in a change of 2.7% among films, against a bar of 2% and 22% for predicting no change", "least_change_taken_as_resolved": "4%"}, "mean coordination number": {"bar": "missed, with an error in a change of 13% (15% among films), against a bar of 10% and 69% for predicting no change", "least_change_taken_as_resolved": "17%"}}}, "atoms_in_the_cell": {"Al": 4, "Ca": 9, "N": 36, "O": 21, "Si": 30}, "density_g_per_cm3": 2.893, "youngs_modulus_gpa": 134.606, "mean_coordination": 4.349, "mean_bond_length_angstrom": 1.941, "formation_energy_ev_per_atom": -1.883, "static_dielectric_constant": 11.096, "refractive_index": 1.867, "tauc_gap_ev": 4.784, "bulk_modulus_gpa": 107.154, "shear_modulus_gpa": 52.147, "electronic_dielectric_constant": 3.397, "hse06_gap_between_levels_at_gamma_ev": 4.409, "failures": [], "structure_from_the_learned_potential": {"cubic_cell_side_angstrom": 10.723, "positions_angstrom": {"Al": [[2.014, 9.054, 8.127], [5.169, 9.082, 3.952], [8.938, 6.124, 9.78], [2.339, 3.182, 7.072]], "Ca": [[4.845, 3.802, 1.85], [10.089, 9.624, 3.77], [3.728, 5.41, 8.991], [4.202, 5.656, 5.114], [0.753, 6.775, 0.223], [5.265, 0.286, 6.48], [1.743, 2.759, 3.347], [7.534, 10.59, 9.616], [1.732, 9.927, 1.09]], "N": [[5.143, 0.036, 9.749], [1.258, 4.709, 6.721], [5.939, 10.664, 3.356], [9.142, 7.919, 10.271], [5.263, 3.668, 8.903], [8.747, 8.923, 5.563], [7.064, 5.851, 9.464], [7.874, 7.116, 7.051], [4.715, 5.99, 0.558], [9.945, 5.585, 4.755], [9.892, 2.753, 4.028], [10.522, 2.79, 9.506], [9.625, 5.05, 0.437], [2.402, 7.237, 1.673], [3.873, 8.942, 8.055], [7.665, 0.521, 7.244], [1.448, 8.641, 3.837], [3.686, 10.217, 4.377], [6.87, 4.188, 0.548], [7.912, 3.066, 8.779], [9.831, 5.263, 8.455], [5.798, 8.701, 5.701], [1.104, 8.878, 9.672], [9.827, 0.031, 10.186], [0.28, 7.071, 6.699], [7.3, 6.833, 1.494], [1.797, 9.809, 6.439], [10.124, 0.48, 5.799], [9.266, 2.919, 6.766], [1.317, 2.09, 5.86], [9.442, 2.766, 1.351], [5.171, 6.568, 7.365], [9.6, 9.229, 7.892], [8.062, 4.636, 2.938], [1.538, 3.609, 0.86], [1.923, 5.801, 4.194]], "O": [[9.68, 8.241, 2.135], [0.392, 0.853, 2.615], [3.955, 2.155, 3.324], [5.576, 5.336, 3.342], [8.472, 0.67, 2.777], [2.466, 3.302, 8.926], [6.273, 2.638, 6.563], [3.943, 2.318, 0.261], [6.301, 1.223, 1.083], [3.886, 0.177, 1.618], [1.665, 1.162, 10.455], [3.361, 7.846, 5.649], [4.79, 7.946, 2.679], [3.851, 1.801, 7.244], [7.32, 7.092, 4.225], [1.66, 6.196, 9.024], [7.486, 9.56, 1.205], [6.284, 8.391, 9.085], [3.891, 4.11, 6.624], [0.847, 0.734, 8.134], [4.105, 8.518, 0.084]], "Si": [[9.307, 4.357, 4.005], [7.054, 0.15, 2.128], [10.302, 2.199, 5.627], [4.815, 9.15, 9.475], [7.725, 2.216, 7.259], [9.529, 3.597, 8.362], [9.741, 1.692, 2.601], [8.427, 4.155, 1.321], [2.483, 9.191, 5.032], [9.49, 7.861, 6.849], [6.365, 5.927, 0.379], [0.626, 5.786, 7.871], [6.596, 6.963, 8.185], [6.731, 3.998, 9.512], [10.169, 9.205, 9.539], [4.566, 8.023, 6.785], [4.05, 7.386, 1.304], [4.31, 0.583, 3.22], [8.944, 10.295, 6.679], [4.785, 0.887, 0.38], [0.725, 5.761, 5.462], [4.881, 3.056, 7.414], [10.637, 3.598, 0.331], [8.448, 8.149, 1.141], [7.335, 7.94, 5.614], [0.22, 1.119, 9.589], [7.001, 6.034, 3.058], [2.393, 2.674, 10.418], [1.884, 7.16, 3.237], [0.993, 0.525, 6.538]]}}, "structure_relaxed_by_dft": {"cubic_cell_side_angstrom": 10.729, "positions_angstrom": {"Al": [[2.033, 9.192, 8.175], [5.164, 9.08, 3.952], [8.939, 6.119, 9.787], [2.345, 3.188, 7.07]], "Ca": [[4.824, 3.821, 1.851], [10.108, 9.617, 3.78], [3.694, 5.42, 8.999], [4.2, 5.666, 5.118], [0.748, 6.788, 0.238], [5.265, 0.293, 6.468], [1.756, 2.788, 3.339], [7.548, 10.582, 9.615], [1.713, 9.932, 1.128]], "N": [[5.168, 0.047, 9.755], [1.281, 4.722, 6.72], [5.944, 10.664, 3.361], [9.147, 7.917, 10.275], [5.259, 3.688, 8.902], [8.739, 8.927, 5.569], [7.066, 5.853, 9.469], [7.857, 7.113, 7.05], [4.716, 6.002, 0.553], [10.003, 5.579, 4.688], [9.883, 2.736, 4.035], [10.532, 2.784, 9.509], [9.619, 5.039, 0.431], [2.406, 7.262, 1.667], [3.883, 8.985, 8.057], [7.662, 0.52, 7.241], [1.458, 8.651, 3.84], [3.693, 10.228, 4.383], [6.861, 4.184, 0.548], [7.911, 3.06, 8.789], [9.81, 5.265, 8.443], [5.796, 8.7, 5.699], [1.108, 8.873, 9.694], [9.828, 0.026, 10.189], [0.249, 7.047, 6.684], [7.319, 6.833, 1.495], [1.803, 9.822, 6.441], [10.125, 0.477, 5.816], [9.269, 2.912, 6.775], [1.309, 2.097, 5.883], [9.458, 2.764, 1.362], [5.151, 6.586, 7.385], [9.593, 9.223, 7.902], [8.058, 4.63, 2.939], [1.542, 3.607, 0.857], [1.949, 5.812, 4.189]], "O": [[9.706, 8.257, 2.127], [0.406, 0.849, 2.629], [3.956, 2.157, 3.317], [5.577, 5.341, 3.335], [8.483, 0.654, 2.786], [2.473, 3.293, 8.924], [6.28, 2.644, 6.566], [3.952, 2.324, 0.259], [6.309, 1.226, 1.099], [3.889, 0.177, 1.614], [1.67, 1.157, 10.472], [3.364, 7.859, 5.651], [4.79, 7.954, 2.673], [3.859, 1.801, 7.235], [7.335, 7.088, 4.229], [1.615, 6.157, 9.059], [7.498, 9.564, 1.203], [6.291, 8.4, 9.089], [3.9, 4.111, 6.614], [0.879, 0.68, 8.16], [4.114, 8.533, 0.072]], "Si": [[9.321, 4.35, 3.984], [7.061, 0.142, 2.134], [10.303, 2.196, 5.633], [4.826, 9.171, 9.478], [7.73, 2.215, 7.267], [9.527, 3.598, 8.372], [9.751, 1.683, 2.608], [8.42, 4.145, 1.32], [2.49, 9.202, 5.038], [9.478, 7.853, 6.854], [6.368, 5.931, 0.383], [0.61, 5.779, 7.869], [6.587, 6.963, 8.192], [6.727, 3.998, 9.517], [10.18, 9.203, 9.547], [4.562, 8.041, 6.793], [4.053, 7.402, 1.293], [4.316, 0.578, 3.218], [8.942, 10.292, 6.686], [4.797, 0.894, 0.384], [0.743, 5.77, 5.457], [4.886, 3.063, 7.416], [10.642, 3.598, 0.333], [8.46, 8.15, 1.138], [7.328, 7.944, 5.614], [0.223, 1.112, 9.602], [7.01, 6.034, 3.057], [2.399, 2.672, 10.423], [1.899, 7.174, 3.235], [0.992, 0.526, 6.544]]}}, "run_times": ["melt and quench on the learned potential PET-MAD-S 1.6 (with VASP's single points, to correct its pressure), 6 runs (100 to 103 atoms): 6,714 to 6,838 s each on 4 vCPUs (AMD EPYC).", "r²SCAN+rVV10 relaxation in VASP, 6 runs (100 to 103 atoms): 197 to 444 s each on 16 vCPUs (AMD EPYC, Intel Xeon).", "r²SCAN response to a field in VASP, 4 runs (100 to 103 atoms): 887 to 1,720 s each on 16 vCPUs (AMD EPYC, Intel Xeon).", "r²SCAN+rVV10 force constants in VASP, 4 runs (100 to 103 atoms): 530 to 609 s each on 16 vCPUs (AMD EPYC, Intel Xeon).", "r²SCAN+rVV10 elastic constants in VASP, 6 runs (100 to 103 atoms): 636 to 1,158 s each on 16 vCPUs (AMD EPYC, Intel Xeon).", "HSE06 levels in VASP, 4 runs (100 to 103 atoms): 143 to 182 s each on 16 vCPUs (AMD EPYC, Intel Xeon).", "r²SCAN optical spectrum in VASP, 4 runs (100 to 103 atoms): 418 to 652 s each on 16 vCPUs (AMD EPYC, Intel Xeon)."]}